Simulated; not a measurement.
{"material": "amorphous Al₆₀Si₂₁B₁₉ oxynitride with 12% N", "family": "silicate glasses and oxynitrides", "design": {"base": "Al", "second": "Si", "second_percent": 21, "third": "B", "third_percent": 19, "fourth": null, "fourth_percent": 0, "nitrogen": 12}, "nominal_atomic_percent": {"Al": 23.86, "B": 7.56, "N": 7.23, "O": 53.0, "Si": 8.35}, "method": "One cell of this glass, which learned potentials quenched from the melt and DFT then relaxed. One cell's values scatter about the glass's. Springs kept the hot anions from pairing. So fast a quench leaves more disorder than a real glass has, and the composition may really crystallise or unmix. VASP then calculated the cells in r²SCAN+rVV10 at one k-point, without spin. A cell counts as relaxed if no force is over 0.15 eV/Å. A learned potential proposes how the ions follow a strain or a field, and directions in which it slides are pinned. That can leave one cell's modulus a fifth too high. The moduli are Voigt's averages, an upper bound. Neighbours are counted within 1.32 times the cation's usual distance to its three nearest anions, and their means are over the cations. The mean bond length averages each kind of bond's median. The formation energy is from the elements' crystals and molecules, whose runs had their own cutoff and k-meshes, with no correction. The electrons' responses are plain r²SCAN's. The spectrum is of independent electrons on a finer mesh, with the empty bands raised by HSE06's shift. Tauc's line is fitted where α is 30,000 to 200,000 per cm, and no gap is given where it ends well below the cells' lowest transitions. The index is at 633 nm, from ε∞ in a finite field, with that spectrum's dispersion.", "check_against_measurements": {"summary": "Against measurements on dense films and bulk glasses of oxides and oxynitrides, this method's mean error, and its root-mean-square error in a change, were: density 1% low and 5% (45 cases); Young's modulus 18% low and 21% (29 cases); index 1% high and 3% (34 cases); dielectric constant κ 3% low and 37% (76 cases); Tauc gap 13% low and 23% (31 cases, and 1 with no value). Over amorphous materials of all sorts, they were 1% high and 2% for 50 bond lengths, and 1% high and 13% for 53 coordination numbers. No formation energy or thermal conductivity was compared.", "properties": {"density": {"bar": "met", "least_change_taken_as_resolved": "12%"}, "Young's modulus": {"bar": "missed, with an error in a change of 21% (23% among films), against a bar of 11% and 64% for predicting no change", "least_change_taken_as_resolved": "26%"}, "refractive index": {"bar": "missed, with an error in a change of 4.1% among films, against a bar of 3.5% and 19% for predicting no change", "least_change_taken_as_resolved": "7%"}, "dielectric constant κ": {"bar": "missed, with an error in a change of 37% (45% among films), against a bar of 15% and 90% for predicting no change", "least_change_taken_as_resolved": "57%"}, "Tauc gap": {"bar": "missed, with an error in a change of 23%, against a bar of 9% and 39% for predicting no change", "least_change_taken_as_resolved": "26%"}, "mean bond length": {"bar": "missed, with an error in a change of 2.7% among films, against a bar of 2% and 22% for predicting no change", "least_change_taken_as_resolved": "4%"}, "mean coordination number": {"bar": "missed, with an error in a change of 13% (15% among films), against a bar of 10% and 69% for predicting no change", "least_change_taken_as_resolved": "17%"}}}, "atoms_in_the_cell": {"Al": 24, "B": 7, "N": 7, "O": 54, "Si": 9}, "density_g_per_cm3": 2.837, "youngs_modulus_gpa": 117.65, "mean_coordination": 4.05, "mean_bond_length_angstrom": 1.718, "formation_energy_ev_per_atom": -2.791, "bulk_modulus_gpa": 74.962, "shear_modulus_gpa": 47.5, "failures": [], "structure_from_the_learned_potential": {"cubic_cell_side_angstrom": 10.44, "positions_angstrom": {"Al": [[9.384, 1.942, 0.373], [7.555, 3.916, 6.997], [4.559, 7.245, 2.085], [6.029, 8.658, 4.734], [5.744, 9.19, 8.696], [7.749, 1.071, 8.098], [2.333, 5.222, 6.222], [0.236, 6.722, 5.669], [0.36, 1.062, 8.411], [4.33, 1.302, 9.245], [8.877, 4.458, 9.74], [1.44, 2.31, 5.677], [7.578, 6.739, 8.601], [7.887, 3.781, 3.708], [0.095, 7.274, 8.919], [5.04, 6.025, 7.752], [0.285, 4.307, 7.825], [7.392, 5.875, 1.414], [6.305, 1.526, 5.445], [6.637, 9.094, 1.637], [8.157, 9.437, 9.738], [3.366, 7.452, 5.259], [5.12, 3.876, 2.086], [3.753, 10.333, 5.235]], "B": [[2.944, 5.117, 9.225], [9.69, 8.699, 1.684], [9.699, 10.347, 6.06], [2.392, 3.093, 7.971], [4.091, 9.181, 3.112], [6.507, 2.658, 10.261], [7.103, 1.255, 2.893]], "N": [[1.091, 2.527, 7.469], [7.302, 2.073, 3.924], [2.814, 7.336, 1.404], [5.554, 10.3, 5.381], [4.455, 7.953, 3.912], [2.247, 4.565, 8.043], [9.162, 7.186, 4.799]], "O": [[6.361, 4.906, 7.73], [9.928, 9.017, 2.996], [1.638, 7.828, 9.495], [8.523, 9.066, 1.087], [1.259, 5.178, 2.245], [0.537, 9.875, 5.792], [2.898, 8.969, 6.197], [9.056, 5.862, 1.972], [7.866, 2.976, 0.017], [8.701, 9.913, 5.246], [8.893, 7.955, 9.071], [7.31, 8.781, 3.468], [2.983, 1.479, 5.314], [10.014, 3.802, 0.575], [0.429, 5.065, 6.238], [5.537, 3.227, 0.544], [4.799, 9.156, 1.933], [1.379, 10.113, 8.226], [5.982, 7.47, 8.254], [0.164, 7.995, 0.979], [3.512, 2.447, 8.208], [0.644, 7.712, 7.161], [8.891, 0.717, 9.547], [6.78, 4.556, 2.528], [1.866, 6.622, 5.018], [10.231, 5.548, 9.075], [8.981, 3.655, 8.119], [2.546, 3.775, 5.188], [9.473, 0.691, 7.156], [7.843, 4.689, 5.268], [6.2, 1.748, 9.273], [1.829, 9.927, 0.906], [4.199, 2.907, 3.185], [1.446, 1.922, 2.161], [9.401, 1.357, 2.021], [3.898, 6.18, 6.383], [4.098, 5.351, 2.044], [3.355, 1.501, 0.261], [9.709, 3.653, 3.107], [8.458, 6.225, 7.156], [6.483, 9.195, 10.303], [7.274, 9.853, 8.079], [6.763, 0.498, 1.955], [6.548, 7.164, 5.525], [4.377, 10.168, 8.557], [2.364, 4.847, 0.01], [6.285, 7.17, 1.636], [5.164, 2.893, 5.592], [0.675, 1.556, 10.157], [3.243, 10.084, 3.568], [7.294, 2.165, 6.787], [0.229, 1.836, 4.546], [7.652, 5.689, 10.086], [4.079, 5.794, 9.168]], "Si": [[2.578, 5.671, 1.387], [1.924, 1.103, 0.779], [8.818, 8.712, 4.118], [1.739, 8.339, 0.583], [0.043, 2.047, 2.983], [7.925, 6.377, 5.64], [1.438, 9.167, 6.965], [10.19, 4.745, 1.915], [3.845, 2.825, 4.73]]}}, "structure_relaxed_by_dft": {"cubic_cell_side_angstrom": 10.429, "positions_angstrom": {"Al": [[9.374, 1.939, 0.381], [7.555, 3.902, 6.979], [4.561, 7.237, 2.097], [6.022, 8.653, 4.723], [5.736, 9.174, 8.681], [7.74, 1.074, 8.077], [2.324, 5.223, 6.221], [0.229, 6.71, 5.664], [0.361, 1.065, 8.407], [4.329, 1.304, 9.233], [8.87, 4.455, 9.735], [1.424, 2.318, 5.681], [7.588, 6.754, 8.599], [7.878, 3.774, 3.703], [0.111, 7.267, 8.922], [5.05, 6.004, 7.753], [0.285, 4.303, 7.823], [7.38, 5.868, 1.408], [6.297, 1.525, 5.419], [6.632, 9.088, 1.624], [8.154, 9.438, 9.721], [3.37, 7.436, 5.263], [5.113, 3.868, 2.089], [3.73, 10.329, 5.231]], "B": [[2.952, 5.112, 9.226], [9.686, 8.688, 1.668], [9.693, 10.348, 6.051], [2.392, 3.103, 7.975], [4.072, 9.186, 3.102], [6.501, 2.662, 10.246], [7.106, 1.247, 2.868]], "N": [[1.092, 2.528, 7.474], [7.295, 2.067, 3.904], [2.817, 7.325, 1.418], [5.533, 10.297, 5.358], [4.447, 7.954, 3.908], [2.242, 4.576, 8.045], [9.146, 7.179, 4.786]], "O": [[6.352, 4.875, 7.71], [9.926, 9.005, 2.983], [1.665, 7.814, 9.481], [8.516, 9.06, 1.074], [1.264, 5.162, 2.262], [0.54, 9.86, 5.79], [2.895, 8.958, 6.188], [9.048, 5.856, 1.959], [7.863, 2.978, 0.02], [8.699, 9.916, 5.227], [8.903, 7.963, 9.058], [7.299, 8.784, 3.455], [2.964, 1.48, 5.322], [10.007, 3.79, 0.58], [0.424, 5.055, 6.234], [5.531, 3.229, 0.544], [4.791, 9.157, 1.928], [1.372, 10.1, 8.226], [5.984, 7.457, 8.24], [0.168, 7.982, 0.954], [3.516, 2.458, 8.213], [0.641, 7.697, 7.161], [8.872, 0.728, 9.539], [6.774, 4.55, 2.524], [1.864, 6.621, 5.021], [10.221, 5.543, 9.075], [8.974, 3.649, 8.11], [2.538, 3.776, 5.189], [9.465, 0.695, 7.156], [7.836, 4.683, 5.262], [6.198, 1.75, 9.25], [1.827, 9.915, 0.917], [4.182, 2.896, 3.179], [1.437, 1.92, 2.164], [9.379, 1.345, 2.027], [3.898, 6.167, 6.391], [4.102, 5.349, 2.067], [3.358, 1.495, 0.262], [9.697, 3.645, 3.111], [8.446, 6.23, 7.15], [6.478, 9.176, 10.281], [7.267, 9.842, 8.066], [6.753, 0.5, 1.923], [6.532, 7.159, 5.511], [4.371, 10.159, 8.541], [2.37, 4.837, 0.027], [6.282, 7.167, 1.641], [5.156, 2.889, 5.586], [0.67, 1.543, 10.154], [3.207, 10.077, 3.564], [7.299, 2.155, 6.757], [0.217, 1.823, 4.556], [7.647, 5.692, 10.072], [4.099, 5.777, 9.176]], "Si": [[2.584, 5.661, 1.405], [1.923, 1.101, 0.785], [8.811, 8.704, 4.108], [1.754, 8.328, 0.584], [0.033, 2.036, 2.99], [7.912, 6.373, 5.632], [1.438, 9.151, 6.966], [10.185, 4.737, 1.918], [3.831, 2.82, 4.728]]}}, "run_times": ["melt and quench on the learned potential PET-MAD-S 1.6 (with VASP's single points, to correct its pressure), 6 runs (98 to 101 atoms): 7,888 to 10,934 s each on 4 vCPUs (AMD EPYC).", "r²SCAN+rVV10 relaxation in VASP, 6 runs (98 to 101 atoms): 230 to 337 s each on 16 vCPUs (AMD EPYC, Intel Xeon).", "r²SCAN response to a field in VASP, 4 runs (98 to 101 atoms): 750 to 1,447 s each on 16 vCPUs (AMD EPYC).", "r²SCAN+rVV10 force constants in VASP, 4 runs (98 to 101 atoms): 556 to 1,083 s each on 16 vCPUs (AMD EPYC).", "r²SCAN+rVV10 elastic constants in VASP, 6 runs (98 to 101 atoms): 744 to 1,086 s each on 16 vCPUs (AMD EPYC, Intel Xeon).", "HSE06 levels in VASP, 4 runs (98 to 101 atoms): 122 to 211 s each on 16 vCPUs (AMD EPYC, Intel Xeon).", "r²SCAN optical spectrum in VASP, 4 runs (98 to 101 atoms): 415 to 794 s each on 16 vCPUs (AMD EPYC)."]}